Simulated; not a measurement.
{"formula": "LaY2ScSb4", "space_group": "P2/m", "property": "electric field gradients and quadrupole couplings", "method": {"name": "r²SCAN+rVV10", "program": "dft", "known_error": "In our tests on 74 crystals, 83 quadrupole couplings of various elements lay typically 10% from the measured ones, and within 25% four times in five, though small ones can be far off."}, "notes": ["The gradients are for atoms at rest. Vzz is the tensor's principal value of largest size. A coupling is the size of eQVzz/h, for the isotope's tabulated quadrupole moment Q (Stone, IAEA, INDC(NDS)-0833, 2021). A site's number counts its element's sites in the structure's order.", "Spin–orbit coupling is left out, which can move the gradients at and beside Sb. In our tests it moved some heavy elements' by next to nothing, and Bi's in Bi₂Se₃ by over half."], "caution": "Some of these results are doubtful; see the notes after them.", "values": {"sites": {"La": {"Vzz_1e21_V_per_m2": 0.77, "asymmetry": 0.83, "isotope": "139La", "quadrupole_coupling_size_MHz": 3.83, "highest_NQR_line_MHz": 0.759}, "Y1": {"Vzz_1e21_V_per_m2": -0.59, "asymmetry": 0.58}, "Y2": {"Vzz_1e21_V_per_m2": -0.35, "asymmetry": 0.71}, "Sc": {"Vzz_1e21_V_per_m2": -0.24, "asymmetry": 0.37, "isotope": "45Sc", "quadrupole_coupling_size_MHz": 1.3, "highest_NQR_line_MHz": 0.274}, "Sb1": {"Vzz_1e21_V_per_m2": -6.67, "asymmetry": 0.03, "Vzz_axis": "along its bonds to La and Y", "isotope": "121Sb", "quadrupole_coupling_size_MHz": 87.5, "highest_NQR_line_MHz": 26.3}, "Sb2": {"Vzz_1e21_V_per_m2": 6.81, "asymmetry": 0.03, "Vzz_axis": "along its bonds to Sc and Y", "isotope": "121Sb", "quadrupole_coupling_size_MHz": 89.4, "highest_NQR_line_MHz": 26.8}}}, "structure": {"cell": {"a": 7.586, "b": 4.39, "c": 7.602, "beta": 109.47}, "sites": [["La", "1a", 0, 0, 0], ["Y", "1f", 0, 0.5, 0.5], ["Y", "1g", 0.5, 0, 0.5], ["Sc", "1e", 0.5, 0.5, 0], ["Sb", "2m", 0.2641, 0, 0.7551], ["Sb", "2n", 0.2639, 0.5, 0.2544]], "relaxed_in": "r²SCAN+rVV10", "starting_structure": "a calculated one from the Alexandria database"}, "ground_state": {"method": "r²SCAN+rVV10", "program": "dft", "energy_above_hull_meV_per_atom": 45, "magnetic_order": "none"}, "notes_on_the_results": {"notes": ["By Löwdin's projections, Sb1's p orbital along the axis of Vzz holds 1.33 electrons, and the two across it 1.34 each on average; Sb2's p orbital along the axis of Vzz holds 1.33 electrons, and the two across it 1.32 each on average. These counts move charge from anions to cations, so they compare only between sites with like neighbours, and to about 0.03 electron. In our tests an imbalance of under 0.2 electron followed the gradient poorly.", "At La, Y1, Y2 and Sc, a coarser mesh of k-points may change the gradient by up to a quarter, or by 0.04 × 10²¹ V/m² where it is small.", "Where the asymmetry is near 1, Vzz's sign and axis say little."]}, "run_times": {"this_property": ["r²SCAN+rVV10 single point with electric field gradients, 2 runs (8 atoms): 15 s (840 k-points) and 50 s (1,760 k-points) on 16 vCPUs (AMD EPYC).", "r²SCAN+rVV10 single point (8 atoms, 384 k-points): 13 s on 16 vCPUs (AMD EPYC).", "Together these used 21 vCPU-minutes."]}}